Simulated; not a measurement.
{"formula": "SrMgPdZn2", "space_group": "Imm2", "property": "plasma frequency and Fermi velocity", "method": {"name": "r²SCAN", "program": "The DFT code and BoltzTraP2 26.3.1", "known_error": "In our tests on 28 metals, its plasma frequencies missed the measured ones by 13% in the median and were mostly too high, most of all in the magnets Fe and FeSn, at 1.7 and 2.6 times the measured."}, "notes": ["BoltzTraP2 interpolated the bands from 787 irreducible k-points. The sums over the Fermi surface are at 300 K, without spin–orbit coupling. The plasma frequency is Drude's, unscreened. All electrons are taken to have one mean free path λ, which isn't calculated. Correlations that make electrons heavier are left out."], "structure": {"cell": {"a": 4.236, "b": 4.312, "c": 11.665}, "sites": [["Sr", "2a", 0, 0, 0], ["Mg", "2b", 0, 0.5, 0.2423], ["Pd", "2a", 0, 0, 0.6074], ["Zn", "2a", 0, 0, 0.3874], ["Zn", "2b", 0, 0.5, 0.7419]], "relaxed_in": "r²SCAN", "starting_structure": "a calculated one from the Alexandria database"}, "values": {"plasma_frequency_eV": 5.35, "rms_fermi_velocity_1e5_m_per_s": 7.34, "resistivity_times_mean_free_path_1e-16_ohm_m2": 13.8, "lowest_plasma_frequency_eV": 4.8, "highest_plasma_frequency_eV": 5.67, "resistivity_times_mean_free_path_along_best_axis_1e-16_ohm_m2": 12.2, "resistivity_times_mean_free_path_along_worst_axis_1e-16_ohm_m2": 17.7}, "ground_state": {"method": "r²SCAN", "program": "dft", "energy_above_hull_meV_per_atom": 40, "magnetic_order": "none"}, "notes_on_the_results": {"notes": ["The plasma frequency is 5.67 eV along b, 5.53 along a and 4.80 along c, with a root mean square of 5.35. On their own k-mesh, these sums have 0.43 states per eV and atom at the Fermi level.", "The resistivity times λ is 12.2 × 10⁻¹⁶ Ω m² along b, 12.8 along a and 17.7 along c, with a harmonic mean of 13.8."]}, "run_times": {"this_property": ["r²SCAN single point with band energies, 4 runs (5 atoms, 400 k-points): from 20 s (bands at 143 k-points) to 32 s (bands at 320 k-points) on 4 vCPUs (AMD EPYC), summing to 1.9 min.", "r²SCAN single point with band energies (5 atoms, 400 k-points, bands at 787 k-points): 15 s on 16 vCPUs (AMD EPYC).", "BoltzTraP2, band interpolation and Boltzmann transport, 3 runs (5 atoms, 5 bands): from 13 s (143 irreducible k-points) to 17 s (787 irreducible k-points) on 4 vCPUs (AMD EPYC), summing to 46 s.", "Together these used 14 vCPU-minutes."]}}